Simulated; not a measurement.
{"formula": "La2Zn4InGa3", "space_group": "P-4m2", "property": "orbital make-up of the electronic states", "method": {"name": "r²SCAN, with Löwdin's projections of the states", "program": "our DFT code", "known_error": "In our tests on 61 crystals, our DFT code and VASP agreed within 0.05 eV on a centre and 1 point on a share nine times in ten, but another choice of orbitals often changes a share by 10 to 60% of itself, and typically moves a centre by 0.1 eV, or by 0.3 for an early metal's d and 0.7 for a metal's p."}, "notes": ["Our DFT code projects the states on free atoms' orbitals, made orthogonal by Löwdin's method, and our own script averages over energy, so counts and shares are approximate.", "A shell's centre is the mean energy of the middle 80% of its filled states, over all its element's atoms, and its marks are the means around their 10% and 90% points. Its count includes its share of the bonds, so a formally empty shell has one too.", "In our tests against measurement (in arXiv:1505.05245 and arXiv:2007.11150), r²SCAN put the d states of Zn and Cd 1.6 to 3.2 eV too high.", "Energies are from the Fermi level, and states are counted down to −12 eV, or −17 for La 5d, Zn 3d, In 5s, In 5p, Ga 4s and Ga 4p. A shell may have gaps between its marks, so its centre is a mean and needn't be a level. Weight in a distant band can pull a mark far out, and the centre too.", "Densities of states are of both spins, and are converged to about 5%, except beside narrow peaks and in dips. Those at the Fermi level are averaged over about 0.1 eV, so beside a steep edge they take in its tail.", "The rest of the states lies in shells that aren't named, such as most elements' outer s, or in no orbital, as between the atoms. Most metals' empty p shells aren't projected on, so their neighbours' counts and shares take in part of that weight.", "The d shell of La is wide enough to take in part of the neighbours' states, so its weight in the filled states and at the Fermi level can be too high.", "The f shell of La is empty in the free atom, so its count is mixed in from other states, and its weight in the filled states and at the Fermi level depends much on the projection.", "These states are calculated without spin–orbit coupling, which would split In 5p."], "values": {"filled_shells": {"La 5d": {"electrons_per_atom": 2.4, "centre_eV": -2.21, "lower_mark_eV": -6.8, "upper_mark_eV": -0.4}, "La 4f": {"electrons_per_atom": 0.2, "centre_eV": -1.53, "lower_mark_eV": -4.9, "upper_mark_eV": -0.2}, "Zn 3d": {"electrons_per_atom": 9.9, "centre_eV": -7.55, "lower_mark_eV": -7.9, "upper_mark_eV": -7.2}, "In 5s": {"electrons_per_atom": 1.2, "centre_eV": -5.9, "lower_mark_eV": -9.2, "upper_mark_eV": -2.2}, "In 5p": {"electrons_per_atom": 2.5, "centre_eV": -3.1, "lower_mark_eV": -7.8, "upper_mark_eV": -0.7}, "Ga 4s": {"electrons_per_atom": 1.3, "centre_eV": -6.47, "lower_mark_eV": -8.9, "upper_mark_eV": -2.5}, "Ga 4p": {"electrons_per_atom": 2.8, "centre_eV": -2.54, "lower_mark_eV": -6.6, "upper_mark_eV": -0.7}}, "states_at_the_fermi_level_per_eV_per_atom": 0.28, "mean_states_per_eV_per_atom_in_ranges_from_the_fermi_level": {"−1.5 to 0 eV": 0.5, "−0.3 to 0 eV": 0.32, "0 to 0.3 eV": 0.25, "0 to 1.5 eV": 0.32}, "shares_at_the_fermi_level_percent": {"La 5d": 36, "Ga 4p": 32, "In 5p": 9, "La 4f": 6, "Ga 4s": 3, "Zn 3d": 2, "In 5s": 1, "the rest": 11}, "states_at_the_fermi_level_per_eV_per_atom_of_its_element": {"La 5d": 0.51, "La 4f": 0.086, "Zn 3d": 0.011, "In 5s": 0.038, "In 5p": 0.25, "Ga 4s": 0.027, "Ga 4p": 0.29}}, "structure": {"cell": {"a": 4.328, "c": 10.815}, "sites": [["La", "2g", 0, 0.5, 0.2383], ["Zn", "1a", 0, 0, 0], ["Zn", "1b", 0.5, 0.5, 0], ["Zn", "2g", 0, 0.5, 0.6454], ["In", "1c", 0.5, 0.5, 0.5], ["Ga", "1d", 0, 0, 0.5], ["Ga", "2g", 0, 0.5, 0.8724]], "relaxed_in": "r²SCAN", "starting_structure": "a calculated one from the Alexandria database"}, "ground_state": {"method": "r²SCAN", "program": "our DFT code", "energy_above_hull_meV_per_atom": 17, "magnetic_order": "none"}, "notes_on_the_results": {"notes": ["Within 1.5 eV of the Fermi level the density of states, per eV and atom and averaged over about 0.1 eV, is highest (0.74) at −1.35 eV. It stays above half of that from −1.88 to −0.48 eV, which reaches beyond those 1.5 eV. Within 1.5 eV of the Fermi level it is lowest (0.18) at +0.80 eV."]}, "run_times": {"this_property": ["Our DFT code, r²SCAN single point with density of states (10 atoms, 256 k-points, 1,350-point k-mesh for the density of states): 23 s on 16 vCPUs (AMD EPYC)."]}}